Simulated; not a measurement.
{"formula": "CuInSn2", "space_group": "R3m", "property": "orbital make-up of the electronic states", "method": {"name": "r²SCAN, with Löwdin's projections of the states", "program": "our DFT code", "known_error": "In our tests on 61 crystals, our DFT code and VASP agreed within 0.05 eV on a centre and 1 point on a share nine times in ten, but another choice of orbitals often changes a share by 10 to 60% of itself, and typically moves a centre by 0.1 eV, or by 0.3 for an early metal's d and 0.7 for a metal's p."}, "notes": ["Our DFT code projects the states on free atoms' orbitals, made orthogonal by Löwdin's method, and our own script averages over energy, so counts and shares are approximate.", "A shell's centre is the mean energy of the middle 80% of its filled states, over all its element's atoms, and its marks are the means around their 10% and 90% points. Its count includes its share of the bonds, so a formally empty shell has one too.", "Energies are from the Fermi level, and states are counted down to −12 eV, or −17 for In 5s, In 5p, Sn 5s and Sn 5p. A shell may have gaps between its marks, so its centre is a mean and needn't be a level. Weight in a distant band can pull a mark far out, and the centre too.", "Densities of states are of both spins, and are converged to about 5%, except beside narrow peaks and in dips. Those at the Fermi level are averaged over about 0.1 eV, so beside a steep edge they take in its tail.", "The rest of the states lies in shells that aren't named, such as most elements' outer s, or in no orbital, as between the atoms. Most metals' empty p shells aren't projected on, so their neighbours' counts and shares take in part of that weight.", "These states are calculated without spin–orbit coupling, which would split In 5p and Sn 5p.", "The remaining notes are on the crystal's structure and ground state.", "r²SCAN puts grey tin, the reference for Sn, about 0.1 eV per atom too far below white tin, the metal (against the real difference in Mehl et al., arXiv:2010.07168). So a metal's formation energy can be about 0.1 eV too high for each Sn atom, as our fit to measured intermetallics also finds, with a wide scatter. That changes its energy above the hull only where elemental Sn is a competing phase."], "structure": {"cell": {"a": 4.219, "c": 18.932}, "sites": [["Cu", "3a", 0, 0, 0], ["In", "3a", 0, 0, 0.1581], ["Sn", "3a", 0, 0, 0.3856], ["Sn", "3a", 0, 0, 0.6029]], "relaxed_in": "r²SCAN", "starting_structure": "a calculated one from the Alexandria database"}, "values": {"filled_shells": {"Cu 3d": {"electrons_per_atom": 9.7, "centre_eV": -3.54, "lower_mark_eV": -4.3, "upper_mark_eV": -2.7}, "In 5s": {"electrons_per_atom": 1.4, "centre_eV": -4.55, "lower_mark_eV": -8.2, "upper_mark_eV": -1.0}, "In 5p": {"electrons_per_atom": 1.6, "centre_eV": -3.66, "lower_mark_eV": -8.7, "upper_mark_eV": -0.5}, "Sn 5s": {"electrons_per_atom": 1.5, "centre_eV": -7.0, "lower_mark_eV": -9.8, "upper_mark_eV": -2.0}, "Sn 5p": {"electrons_per_atom": 2.6, "centre_eV": -3.06, "lower_mark_eV": -7.2, "upper_mark_eV": -0.6}}, "states_at_the_fermi_level_per_eV_per_atom": 0.34, "mean_states_per_eV_per_atom_in_ranges_from_the_fermi_level": {"−1.5 to 0 eV": 0.45, "−0.3 to 0 eV": 0.37, "0 to 0.3 eV": 0.33, "0 to 1.5 eV": 0.41}, "shares_at_the_fermi_level_percent": {"Sn 5p": 53, "In 5p": 19, "In 5s": 9, "Sn 5s": 8, "Cu 3d": 5, "the rest": 6}, "states_at_the_fermi_level_per_eV_per_atom_of_its_element": {"Cu 3d": 0.07, "In 5s": 0.12, "In 5p": 0.26, "Sn 5s": 0.051, "Sn 5p": 0.36}}, "ground_state": {"method": "r²SCAN", "program": "our DFT code", "energy_above_hull_meV_per_atom": 131, "magnetic_order": "none"}, "notes_on_the_results": {"notes": ["Within 1.5 eV of the Fermi level the density of states, per eV and atom and averaged over about 0.1 eV, is highest (0.51) at −0.70 eV. Within 1.5 eV of the Fermi level it is lowest (0.32) at +0.30 eV."]}, "run_times": {"this_property": ["Our DFT code, r²SCAN single point with density of states (4 atoms, 10×10×10 k-mesh, 18×18×18 k-mesh for the density of states): 22 s on 16 vCPUs (AMD EPYC)."]}}